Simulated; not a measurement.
{"material": "amorphous Al₃₇Sr₃₅Si₂₈ oxynitride with 15% N", "family": "silicate glasses and oxynitrides", "design": {"base": "Al", "second": "Sr", "second_percent": 35, "third": "Si", "third_percent": 28, "fourth": null, "fourth_percent": 0, "nitrogen": 15}, "nominal_atomic_percent": {"Al": 15.66, "N": 8.65, "O": 49.03, "Si": 11.85, "Sr": 14.81}, "method": "The learned potential PET-MAD-S 1.6 cooled 6 melts of about 100 atoms (starting temperature 4000 to 4300 K) at 89 to 94 K/ps, with its pressure corrected to DFT's, to 45% of their starting temperature, and then to 300 K in a few ps. r²SCAN+rVV10 then relaxed each glass's atoms and volume at 0 K. Springs kept the hot anions from pairing. So fast a quench leaves more disorder than a real glass has, and the composition may really crystallise or unmix. VASP then calculated the cells in r²SCAN+rVV10 at one k-point, without spin. A cell counts as relaxed if no force is over 0.15 eV/Å. A learned potential proposes how the ions follow a strain or a field, and directions in which it slides are pinned. That can leave one cell's modulus a fifth too high. The moduli are Voigt's averages, an upper bound. Neighbours are counted within 1.32 times the cation's usual distance to its three nearest anions, and their means are over the cations. The mean bond length averages each kind of bond's median. The formation energy is from the elements' crystals and molecules, whose runs had their own cutoff and k-meshes, with no correction. The electrons' responses are plain r²SCAN's. The spectrum is of independent electrons on a finer mesh, with the empty bands raised by HSE06's shift. Tauc's line is fitted where α is 30,000 to 200,000 per cm, and no gap is given where it ends well below the cells' lowest transitions. The index is at 633 nm, from ε∞ in a finite field, with that spectrum's dispersion.", "check_against_measurements": {"summary": "Against measurements on dense films and bulk glasses of oxides and oxynitrides, this method's mean error, and its root-mean-square error in a change, were: density 1% low and 5% (45 cases); Young's modulus 18% low and 21% (29 cases); index 1% high and 3% (34 cases); dielectric constant κ 3% low and 37% (76 cases); Tauc gap 13% low and 23% (31 cases, and 1 with no value). Over amorphous materials of all sorts, they were 1% high and 2% for 50 bond lengths, and 1% high and 13% for 53 coordination numbers. No formation energy or thermal conductivity was compared.", "properties": {"density": {"bar": "met", "least_change_taken_as_resolved": "12%"}, "Young's modulus": {"bar": "missed, with an error in a change of 21% (23% among films), against a bar of 11% and 64% for predicting no change", "least_change_taken_as_resolved": "26%"}, "refractive index": {"bar": "missed, with an error in a change of 4.1% among films, against a bar of 3.5% and 19% for predicting no change", "least_change_taken_as_resolved": "7%"}, "dielectric constant κ": {"bar": "missed, with an error in a change of 37% (45% among films), against a bar of 15% and 90% for predicting no change", "least_change_taken_as_resolved": "45%"}, "Tauc gap": {"bar": "missed, with an error in a change of 23%, against a bar of 9% and 39% for predicting no change", "least_change_taken_as_resolved": "26%"}, "mean bond length": {"bar": "missed, with an error in a change of 2.7% among films, against a bar of 2% and 22% for predicting no change", "least_change_taken_as_resolved": "4%"}, "mean coordination number": {"bar": "missed, with an error in a change of 13% (15% among films), against a bar of 10% and 69% for predicting no change", "least_change_taken_as_resolved": "17%"}}}, "density_g_per_cm3": {"mean": 3.493, "standard_error": 0.033, "cells": 6}, "youngs_modulus_gpa": {"mean": 88.427, "standard_error": 2.044, "cells": 6}, "refractive_index": {"mean": 1.704, "standard_error": 0.009, "cells": 4}, "static_dielectric_constant": {"mean": 9.312, "standard_error": 0.42, "cells": 4}, "tauc_gap_ev": {"mean": 4.883, "standard_error": 0.177, "cells": 4}, "mean_coordination": {"mean": 5.028, "standard_error": 0.051, "cells": 6}, "mean_bond_length_angstrom": {"mean": 2.153, "standard_error": 0.011, "cells": 6}, "formation_energy_ev_per_atom": {"mean": -2.921, "standard_error": 0.01, "cells": 6}, "reuss_lower_bound_on_youngs_modulus_gpa": 77.712, "neighbours": {"Al": {"N": {"number": 0.787, "median_distance_angstrom": 1.844}, "O": {"number": 3.287, "median_distance_angstrom": 1.77}}, "N": {"Al": {"number": 1.423, "median_distance_angstrom": 1.844}, "Si": {"number": 1.25, "median_distance_angstrom": 1.691}, "Sr": {"number": 1.308, "median_distance_angstrom": 2.706}}, "O": {"Al": {"number": 1.051, "median_distance_angstrom": 1.77}, "Si": {"number": 0.745, "median_distance_angstrom": 1.64}, "Sr": {"number": 1.844, "median_distance_angstrom": 2.608}}, "Si": {"N": {"number": 0.915, "median_distance_angstrom": 1.691}, "O": {"number": 3.085, "median_distance_angstrom": 1.64}}, "Sr": {"N": {"number": 0.764, "median_distance_angstrom": 2.706}, "O": {"number": 6.09, "median_distance_angstrom": 2.608}}}, "spectrum": {"note": "Near and below the gap it includes the defect states that so fast a quench leaves.", "photon_energy_ev": [3.9, 4.4, 4.9, 5.4, 5.9, 6.4, 6.9, 7.4, 7.9], "epsilon_2": [0.001, 0.011, 0.046, 0.134, 0.252, 0.419, 0.681, 1.088, 1.482]}, "notes_on_the_results": {"remarks": ["HSE06's highest filled and lowest empty levels at Γ, which may be a defect's, lie 3.90, 4.38, 4.17, 4.06 eV apart in the cells. It puts the six levels on each side of the gap 0.97 eV further apart, on average, than r²SCAN does.", "Tauc's line is fitted to the cells' mean r²SCAN spectrum of independent electrons, raised by that much, where α is 30,000 to 200,000 cm⁻¹. α first reaches 10,000 cm⁻¹ at 5.05 eV and 100,000 cm⁻¹ at 6.65 eV.", "The cells' own indices are 1.681, 1.705, 1.723, 1.705, and those cells' mean density is 3.482 g/cm³."]}, "run_times": ["melt and quench on the learned potential PET-MAD-S 1.6 (with VASP's single points, to correct its pressure), 6 runs (97 to 104 atoms): 7,102 to 10,450 s each on 4 vCPUs (AMD EPYC).", "r²SCAN+rVV10 relaxation in VASP, 6 runs (97 to 104 atoms): 353 to 974 s each on 16 vCPUs (AMD EPYC, Intel Xeon).", "r²SCAN response to a field in VASP, 4 runs (97 to 102 atoms): 1,042 to 1,451 s each on 16 vCPUs (AMD EPYC).", "r²SCAN+rVV10 force constants in VASP, 4 runs (97 to 102 atoms): 403 to 619 s each on 16 vCPUs (AMD EPYC, Intel Xeon).", "r²SCAN+rVV10 elastic constants in VASP, 6 runs (97 to 104 atoms): 592 to 1,307 s each on 16 vCPUs (AMD EPYC, Intel Xeon).", "HSE06 levels in VASP, 4 runs (97 to 102 atoms): 141 to 295 s each on 16 vCPUs (AMD EPYC).", "r²SCAN optical spectrum in VASP, 4 runs (97 to 102 atoms): 340 to 524 s each on 16 vCPUs (AMD EPYC, Intel Xeon)."]}